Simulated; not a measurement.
{"formula": "La8CoRh3", "space_group": "R-3m", "property": "magnetic ground state among collinear orders", "method": {"name": "r²SCAN", "program": "dft", "known_error": "On metals with no moment on V to Ni or in an f shell in our tests, it told rightly whether a magnet has a net moment or is an antiferromagnet in 4 of 7, gave moments to 7 of 18 that have no magnetic order, and made weak magnets' moments several times too large. Its competing phases and elements may have used any of our builds. Put on one zero, their energies agreed within 0.13 meV per atom in nine of ten, but about one magnetic run in fifty ended in another state."}, "notes": ["The moments are spins alone, and a site's is that within a sphere whose radius is about 0.4 of its atom's shortest bond.", "A label such as La1 counts that element's sites, in the structure's order.", "The polarisation is averaged over about 0.1 eV.", "r²SCAN puts the magnetic metals Cr, Fe and Co too low in energy beside many of their compounds, so one that has been made can seem unstable, most of all where that element is among its competing phases."], "caution": "Some of these results are doubtful; see the notes after them.", "values": {"magnetic_order": "ferromagnetic", "kind_of_order_is_decided_in_this_method": false, "net_moment_μB_per_formula_unit": 1.56, "magnetisation_T": 0.048, "site_moments_μB": {"La1": 0.05, "La2": 0.04}, "spin_polarisation_at_fermi_level_percent": 0, "list_of_orders": [{"order": "parallel spins", "energy_meV_per_magnetic_atom": 0}, {"order": "no moments", "energy_meV_per_magnetic_atom": 2.1}]}, "structure": {"cell": {"a": 8.455, "c": 18.366}, "sites": [["La", "6c", 0, 0, 0.2533], ["La", "18h", 0.1618, 0.8382, 0.0801], ["Co", "3a", 0, 0, 0], ["Rh", "9e", 0.5, 0, 0]], "relaxed_in": "r²SCAN", "starting_structure": "a calculated one from the Alexandria database"}, "ground_state": {"method": "r²SCAN", "program": "dft", "energy_above_hull_meV_per_atom": 47}, "notes_on_the_results": {"notes": ["By their coarse meshes of k-points, the list's energies can be several meV off.", "The magnetic order is undecided, since the lowest states are too close to rank with confidence. One of them has no moments, and the values are for another. DFT often gives a metal weak moments that the real one lacks, so this one's may not be real.", "This is the lowest state found from ten collinear starts. The list's distances and energies, per La or Co atom, are from rougher runs with fewer k-points, on the structure relaxed from parallel spins. With the full k-points, and relaxed only where that promised a gain, the best other state lies 3.1 meV per La or Co atom higher. Most of the moment lies outside the spheres of the atoms that count as magnetic, so these energies aren't couplings between those atoms' spins."]}}